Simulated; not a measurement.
{"formula": "TlSr2TaO6", "space_group": "P2_1/c", "property": "electric field gradients and quadrupole couplings", "method": {"name": "r²SCAN", "program": "dft", "known_error": "In our tests on 74 crystals, 83 quadrupole couplings of various elements lay typically 10% from the measured ones, and within 25% four times in five, though small ones can be far off."}, "notes": ["The gradients are for atoms at rest. Vzz is the tensor's principal value of largest size. A coupling is the size of eQVzz/h, for the isotope's tabulated quadrupole moment Q (Stone, IAEA, INDC(NDS)-0833, 2021). A site's number counts its element's sites in the structure's order.", "Spin–orbit coupling is left out, which can move the gradients at and beside Tl and Ta. In our tests it moved some heavy elements' by next to nothing, and Bi's in Bi₂Se₃ by over half.", "We haven't compared a gradient at Tl with measurement, so the known error doesn't cover it.", "The remaining notes are on the crystal's structure and ground state.", "The gap in r²SCAN is typically 20 to 30% too narrow, by our tests."], "caution": "Some of these results are doubtful; see the notes after them.", "structure": {"cell": {"a": 5.786, "b": 5.888, "c": 10.042, "beta": 125.12}, "sites": [["Tl", "2a", 0, 0, 0], ["Sr", "4e", 0.2583, 0.0415, 0.749], ["Ta", "2d", 0.5, 0, 0.5], ["O", "4e", 0.1818, 0.0274, 0.2662], ["O", "4e", 0.2653, 0.693, 0.0413], ["O", "4e", 0.358, 0.2255, 0.0479]], "relaxed_in": "r²SCAN", "starting_structure": "a calculated one from the Alexandria database"}, "values": {"sites": {"Tl": {"Vzz_1e21_V_per_m2": -3.16, "asymmetry": 0.99}, "Sr": {"Vzz_1e21_V_per_m2": -4.76, "asymmetry": 0.23, "isotope": "87Sr", "quadrupole_coupling_size_MHz": 35.1, "highest_NQR_line_MHz": 5.82}, "Ta": {"Vzz_1e21_V_per_m2": 2.44, "asymmetry": 0.7, "isotope": "181Ta", "quadrupole_coupling_size_MHz": 187, "highest_NQR_line_MHz": 38.0}, "O1": {"Vzz_1e21_V_per_m2": 5.54, "asymmetry": 0.07, "Vzz_axis": "at 27° to its shortest bond (to Ta)", "isotope": "17O", "quadrupole_coupling_size_MHz": 3.43, "highest_NQR_line_MHz": 1.03}, "O2": {"Vzz_1e21_V_per_m2": 5.25, "asymmetry": 0.26, "Vzz_axis": "at 24° to its shortest bond (to Ta)", "isotope": "17O", "quadrupole_coupling_size_MHz": 3.25, "highest_NQR_line_MHz": 0.961}, "O3": {"Vzz_1e21_V_per_m2": 5.21, "asymmetry": 0.27, "Vzz_axis": "at 27° to its shortest bond (to Ta)", "isotope": "17O", "quadrupole_coupling_size_MHz": 3.22, "highest_NQR_line_MHz": 0.953}}}, "ground_state": {"method": "r²SCAN", "program": "dft", "energy_above_hull_meV_per_atom": 0, "magnetic_order": "none"}, "notes_on_the_results": {"notes": ["By Löwdin's projections, O1's p orbital along the axis of Vzz holds 1.56 electrons, and the two across it 1.71 each on average; O2's p orbital along the axis of Vzz holds 1.57 electrons, and the two across it 1.71 each on average; O3's p orbital along the axis of Vzz holds 1.57 electrons, and the two across it 1.70 each on average. These counts move charge from anions to cations, so they compare only between sites with like neighbours, and to about 0.03 electron. In our tests an imbalance of under 0.2 electron followed the gradient poorly.", "Where the asymmetry is near 1, Vzz's sign and axis say little."]}, "run_times": {"this_property": ["r²SCAN single point with electric field gradients (20 atoms, 150 k-points): 8 s on 16 vCPUs (AMD EPYC).", "r²SCAN single point (20 atoms, 150 k-points): 27 s on 16 vCPUs (Intel Xeon).", "Together these used 9.3 vCPU-minutes."]}}